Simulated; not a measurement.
{"formula": "Fe3Pt", "space_group": "Pm-3m", "property": "relaxed structure and ground state", "method": {"name": "vdW-DF-cx", "program": "VASP 6.6.1", "in_general": "The crystal is relaxed with density functional theory in VASP, a plane-wave PAW code, using vdW-DF-cx, a nonlocal van der Waals functional, with spin. DFT starts from a learned potential's guess (PET-MAD or PET-OMat) where that lies near the starting structure, and from the starting structure too where the guess goes far. A few collinear magnetic orders are tried wherever a moment survives, and the relaxation keeps the starting symmetry unless such an order lowers it. All this is at 0 K, for perfectly ordered crystals, without zero-point energy, spin–orbit coupling or a Hubbard U. VASP gives the energies, forces and stresses, and our own optimiser moves the atoms and the cell, with the stress corrected for the finite cutoff.", "caveats": ["This functional's exchange is a GGA's, which makes a magnetic insulator's gap far too narrow, or closes it. In our test rev-vdW-DF2 gave NiCl₂ 1.0 eV, where HSE06 gave 4.2."]}, "notes": ["This functional's exchange is a GGA's, which makes a magnetic insulator's gap far too narrow, or closes it. In our test rev-vdW-DF2 gave NiCl₂ 1.0 eV, where HSE06 gave 4.2."], "structure": {"cell": {"a": 3.689}, "sites": [["Fe", "3c", 0, 0.5, 0.5], ["Pt", "1a", 0, 0, 0]], "relaxed_in": "vdW-DF-cx", "starting_structure": "a measured one from the Crystallography Open Database", "before_relaxation": {"space_group": "Pm-3m", "cell": {"a": 3.73}, "sites": [["Fe", "3c", 0, 0.5, 0.5], ["Pt", "1a", 0, 0, 0]]}}, "values": {"volume_Å3_per_atom": 12.55, "density_g_per_cm3": 11.99, "formation_energy_eV_per_atom": -0.048, "band_gap_eV": 0.0, "magnetic_order": "ferromagnetic", "net_spin_moment_μB_per_formula_unit": 8.33, "largest_atomic_spin_moment_μB": 2.68}, "measured": ["Measured at an unlisted temperature: a = 3.730 Å (Buschow et al., Journal of Magnetism and Magnetic Materials 38, 1, 1983; COD 1523353). The relaxed volume is 3.3% smaller."], "notes_on_the_results": {"notes": ["Relaxed Fe₃Pt: space group Pm-3m, 4 atoms in the primitive cell, 12.55 Å³ per atom, 11.99 g/cm³", "Neighbours: Fe has 8 Fe at 2.61 Å and 4 Pt at 2.61 Å [cuboctahedron]. Pt has 12 Fe at 2.61 Å [cuboctahedron]. The shortest Pt–Pt distance is 3.69 Å.", "Formation energy: −0.048 eV per atom, from ferromagnetic bcc Fe (space group Im-3m) and fcc Pt (space group Fm-3m).", "Magnetism: ferromagnetic, with a net moment of 8.33 μB per formula unit (μ₀M = 1.934 T). The moments within atomic spheres, whose radii are about 0.4 of each atom's shortest bond and so grow with it, are Fe 2.68, Pt 0.39 μB.", "This is the lowest state found from nine collinear starts. On the structure relaxed from parallel spins, rougher runs with fewer k-points give the states these energies in meV per Fe, by the share of Fe–Fe pairs that are opposed: parallel, 0; 1/3 at 2.61 Å and 1/3 at 3.69 Å, +12.8; 1/4 at 2.61 Å and half at 3.69 Å, +39; 2/3 at 2.61 Å and 1/3 at 3.69 Å, +41. With each relaxed and with the full k-points, the best other state lies 12.7 meV per Fe higher. The list leaves out further states, from +55 up.", "Band gap (vdW-DF-cx): none, so it is a metal. The density of states at the Fermi level, averaged over about 0.1 eV, is 1.09 per eV per atom. Its spin polarisation is 49%, in favour of the minority spin."]}, "run_times": {"this_calculation": ["VASP, vdW-DF-cx single point, 11 runs: from 20 s (4 atoms, 5×5×5 k-mesh, spin-polarised, light settings) to 9.2 min (8 atoms, 1,000 k-points, spin-polarised) on 16 vCPUs, summing to 26 min.", "VASP, vdW-DF-cx single point (16 atoms, 108 k-points, spin-polarised, light settings): 3.6 min on 32 vCPUs (AMD EPYC).", "The learned potential PET-OMat, finite-difference Hessian to precondition DFT's relaxation, 5 runs: from 8 s (4 atoms) to 11 s (8 atoms) on 4 vCPUs (AMD EPYC), summing to 48 s.", "VASP, vdW-DF-cx relaxation, 5 runs: from 90 s (4 atoms, 500 k-points, 5 steps) to 18 min (8 atoms, 200 k-points, spin-polarised, 6 steps) on 16 vCPUs, summing to 36 min.", "VASP, vdW-DF-cx single point with band energies (4 atoms, 2,000 k-points, bands at 91 k-points, spin-polarised): 99 s on 16 vCPUs (AMD EPYC).", "Together these used 19 vCPU-hours."]}}